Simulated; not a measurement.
{"formula": "Ca2PdSi", "space_group": "R3m", "property": "electric field gradients and quadrupole couplings", "method": {"name": "r²SCAN+rVV10", "program": "our DFT code", "known_error": "In our tests on 74 crystals, 83 quadrupole couplings of various elements lay typically 10% from the measured ones, and within 25% four times in five, though small ones can be far off."}, "notes": ["The gradients are for atoms at rest. Vzz is the tensor's principal value of largest size. A coupling is the size of eQVzz/h, for the isotope's tabulated quadrupole moment Q (Stone, IAEA, INDC(NDS)-0833, 2021). A site's number counts its element's sites in the structure's order.", "The gradient at Pd is what is left of large parts that cancel. In our repeats of gradients over 0.3 × 10²¹ V/m² that passed our other checks, our DFT code's and VASP's sizes differed by over a quarter at 3 of 36 sites of Pd and 12 of 55 of Pt."], "caution": "Some of these results are doubtful; see the notes after them.", "structure": {"cell": {"a": 4.191, "c": 22.468}, "sites": [["Ca", "3a", 0, 0, 0], ["Ca", "3a", 0, 0, 0.1691], ["Pd", "3a", 0, 0, 0.4174], ["Si", "3a", 0, 0, 0.7516]], "relaxed_in": "r²SCAN+rVV10", "starting_structure": "a guess, made by putting other elements into a known structure and scaling its cell"}, "values": {"sites": {"Ca1": {"Vzz_1e21_V_per_m2": 0.06, "asymmetry": 0.0, "Vzz_axis": "along c", "isotope": "43Ca", "quadrupole_coupling_size_MHz": 0.062, "highest_NQR_line_MHz": 0.013}, "Ca2": {"Vzz_1e21_V_per_m2": 0.18, "asymmetry": 0.0, "Vzz_axis": "along c", "isotope": "43Ca", "quadrupole_coupling_size_MHz": 0.179, "highest_NQR_line_MHz": 0.038}, "Pd": {"Vzz_1e21_V_per_m2": 12.2, "asymmetry": 0.0, "isotope": "105Pd", "quadrupole_coupling_size_MHz": 195, "highest_NQR_line_MHz": 58.4}, "Si": {"Vzz_1e21_V_per_m2": 3.0, "asymmetry": 0.0}}}, "ground_state": {"method": "r²SCAN+rVV10", "program": "our DFT code", "energy_above_hull_meV_per_atom": 101, "magnetic_order": "none"}, "notes_on_the_results": {"notes": ["At Ca1, a coarser mesh of k-points changes the gradient by 18%.", "At Ca2, a coarser mesh of k-points changes the gradient by 7%.", "At Pd and Si, a coarser mesh of k-points may change the gradient by up to a quarter, or by 0.04 × 10²¹ V/m² where it is small.", "The remaining notes are on the crystal's structure and ground state.", "Another structure of this formula, one from Alexandria in space group P2_1/m, lies 39 meV per atom below the crystal."]}, "run_times": {"this_property": ["Our DFT code, r²SCAN+rVV10 single point with electric field gradients, 2 runs (4 atoms): 15 s (4,000 k-points) and 26 s (10,584 k-points) on 16 vCPUs (Intel Xeon)."]}}